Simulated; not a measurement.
{"formula": "NbMn3B2", "space_group": "P6/mmm", "property": "optical response and colour of a metal", "method": {"name": "r²SCAN", "program": "dft", "known_error": "In our tests on 21 metals, its reflectance near 633 nm missed the measured one by 4 percentage points in the median, but by 19 to 28 in copper, TiN and AuAl₂, and in an earlier test by 38 in VN."}, "notes": ["The spectrum is that of independent particles, without local fields or spin–orbit coupling. The free electrons' damping isn't calculated, but taken as 0.1 eV. The transitions between bands are smeared by 0.1 eV, and their lifetimes, which would smooth peaks and dips, are left out.", "A reflectance is a flat surface's at normal incidence, and the colour is that of its mirror reflection in daylight. They and ε are means over polarisations. The film is free-standing and has that mean ε, and the sunlight is AM1.5G. The sphere is far smaller than the wavelength, and a value for a range is a mean over photon energy.", "These are the figures of the magnetic order that is given, and can change much with that order. The plasma energy and colour can be far off if the moments are false.", "The lowest plasmon is taken as the first energy at which ε₁ rises through zero with an ε₂ under 2, or under 5 if that zero is sharp. The strongest peak of energy loss can lie far higher. Over 8 eV ε₁ often grazes zero, so the plasmon can be many eV wide, and another zero could have counted. Its energy hasn't been tested against measurement.", "The remaining notes are on the crystal's structure and ground state.", "r²SCAN can give a metal moments that are too large, or that the real one lacks, and can choose the wrong order."], "caution": "The crystal's structure or ground state is in some doubt; see the notes after the results.", "values": {"unscreened_plasma_energy_of_free_electrons_eV": 4.25, "least_unscreened_plasma_energy_over_polarisations_eV": 3.3, "polarisation_of_plasmon_and_onset": "along c", "lowest_plasmon_eV": 15.63, "interband_onset_eV": null, "reflectance_percent": {"450 nm": 51, "550 nm": 50, "633 nm": 57, "650 nm": 57}, "permittivity_at_633_nm": {"ε1": -0.92, "ε2": 24}, "interband_ε2": {"0.5 eV": 63, "0.75 eV": 48, "1 eV": 33, "1.25 eV": 28, "1.5 eV": 25, "2 eV": 23, "3 eV": 17, "5 eV": 12}, "plasmonic_quality_−ε1/ε2_at_633_nm": 0.04, "colour_CIELAB": {"L*": 77, "a*": 4, "b*": 1, "C*": 4}, "sunlight_absorbed_by_an_opaque_piece_percent": 42, "daylight_through_a_10_nm_film_percent": 22, "width_of_hyperbolic_range_eV": 0.0, "absorption_of_a_small_sphere_in_water_um2_per_um3": {"400 to 700 nm": 13, "700 to 1350 nm": 4.6}, "mean_interband_ε2_from_800_to_2500_nm": 38}, "structure": {"cell": {"a": 4.918, "c": 3.078}, "sites": [["Nb", "1a", 0, 0, 0], ["Mn", "3g", 0.5, 0, 0.5], ["B", "2c", "1/3", "2/3", 0]], "relaxed_in": "r²SCAN", "starting_structure": "a guess, made by putting other elements into a known structure and scaling its cell"}, "ground_state": {"method": "r²SCAN", "program": "dft", "energy_above_hull_meV_per_atom": 217, "magnetic_order": "ferromagnetic", "kind_of_order_is_decided_in_this_method": false}, "notes_on_the_results": {"notes": ["The free electrons' plasma energy is 4.25 eV (3.3 across c and 5.7 along c). The plasmon is given for light polarised along c, where the crystal conducts best. That polarisation's ε₁ first rises through zero at 2.11 eV, but with an ε₂ of 12 that is too damped to count as a plasmon. The lowest zero that is sharp, or has little loss, is the plasmon at 15.63 eV.", "For light polarised along c, the ε₂ of the transitions between bands is already over 1 at 0.3 eV, the lowest energy that is looked at, so no onset is given. A clear window, in which it stays under 1 just above the plasmon, is looked for only where the plasmon lies under 5 eV.", "At 633 nm, depending on the polarisation, it reflects 60% across c and 51% along c, a contrast of 9 points.", "The absorption of a small sphere of it in water has no strong, clear peak between 0.5 and 5 eV, but rises to 47 μm² per μm³ by 5 eV. The sphere's plasmon needs ε₁ near −3.5 and a small ε₂.", "From 0.46 eV to 1.93 eV, ε₁ is negative for one polarisation and positive for another, and that is the widest of several such stretches. But to count as hyperbolic it has to be larger in size than ε₂ in both, and no such range is 0.05 eV wide. Within that stretch it comes nearest at 1.52 eV, where ε is 12 + 30i across c and −8.6 + 16i along c.", "The remaining notes are on the crystal's structure and ground state.", "The magnetic order is undecided, since the lowest states are too close to rank with confidence."]}, "run_times": {"this_property": ["r²SCAN single point with independent-particle optics (6 atoms, 1,600 k-points, 80 bands, k·p interpolation between the k-points, spin-polarised): 89 s on 4 vCPUs (AMD EPYC)."]}}